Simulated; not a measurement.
{"formula": "Hg3MnTe4", "space_group": "P-43m", "property": "relaxed structure and formation energy", "method": {"name": "r²SCAN+rVV10", "program": "our DFT code"}, "notes": ["A learned potential took the relaxation's first steps, and DFT finished it. No distortion of lower symmetry was looked for, except any that an order of spins or orbitals brings, so the crystal may be unstable against one.", "The values with spin–orbit coupling rest on a further run, with no atom moved and the spins started along c. All the others leave it out. In our tests on six compounds, our DFT code and VASP differed by 0.01 eV per atom on average in the coupling's effect on the formation energy.", "The hull is built from a list of measured and predicted phases of these elements, in the same method. Most of those were relaxed by a learned potential and then loosely by DFT, which in a few left the potential's cell as it was.", "In our tests the cohesive energies of 22 transition metals missed by 0.4 eV per atom on average, and a compound carries its elements' errors in proportion.", "Its gap is called direct or indirect in the zone of the magnetic cell, which is twice as large as the crystal's primitive cell and folds its bands.", "Its band edges weren't searched for again with spin–orbit coupling, so its gap with that may be too wide. Its two gaps alone don't show whether spin–orbit coupling has inverted the bands.", "Without a U, the gap in r²SCAN+rVV10 of a compound with moments on an open d shell can be several times too narrow.", "With spin–orbit coupling a gap in r²SCAN+rVV10 is usually too narrow, unless the bands are inverted, so it needn't be nearer the real one than the gap without.", "r²SCAN+rVV10 can choose the wrong magnetic order, or give one to a crystal that really has none."], "values": {"formation_energy_eV_per_atom": -0.25, "energy_above_hull_meV_per_atom": 13, "cohesive_energy_eV_per_atom": 2.21, "band_gap_eV": 0.35, "gap_is_direct": true, "least_direct_gap_eV": 0.35, "density_g_per_cm3": 7.18, "volume_Å3_per_atom": 33.75, "magnetic_order": "antiferromagnetic", "kind_of_order_is_decided_in_this_method": true, "net_moment_μB_per_formula_unit": 0.0, "formation_energy_with_spin_orbit_eV_per_atom": -0.26, "band_gap_with_spin_orbit_eV": 0.17, "dimensions_of_bonding": 3, "is_polar": false, "nearest_neighbours_Å": {"Mn–Te": 2.72, "Hg–Te": 2.83}, "neighbours": {"Hg": "4 Te at 2.83 Å [HgTe₄ tetrahedron]", "Mn": "4 Te at 2.72 Å [MnTe₄ tetrahedron]", "Te": "1 Mn at 2.72 Å and 3 Hg at 2.83 Å"}, "lowest_mixture_of_other_formulas": [{"formula": "HgTe", "space_group": "F-43m", "share_of_atoms": 0.75, "formation_energy_eV_per_atom": -0.161, "structure_is_from": "the Materials Project"}, {"formula": "MnTe", "space_group": "P4/nmm", "share_of_atoms": 0.25, "formation_energy_eV_per_atom": -0.568, "structure_is_from": "our own calculations"}], "energy_above_that_mixture_meV_per_atom": 13}, "structure": {"cell": {"a": 6.463}, "sites": [["Hg", "3c", 0, 0.5, 0.5], ["Mn", "1a", 0, 0, 0], ["Te", "4e", 0.2432, 0.2432, 0.2432]], "relaxed_in": "r²SCAN+rVV10", "before_relaxation": {"source": "a calculated one, made by putting other elements into a structure from the Materials Project or the Crystallography Open Database and relaxing it with the learned potential PET-OMat", "space_group": "P-43m", "cell": {"a": 6.565}, "sites": [["Hg", "3c", 0, 0.5, 0.5], ["Mn", "1a", 0, 0, 0], ["Te", "4e", 0.2401, 0.2401, 0.2401]]}}, "notes_on_the_results": {"notes": ["Through its 4 Te, Hg shares corners with 8 Hg (Hg–Te–Hg 108°) and 4 Mn. Through its 4 Te, Mn shares corners with 12 Hg.", "The formation energy is relative to solid Hg, antiferromagnetic δ-Mn (lower in r²SCAN+rVV10 than its usual form) and trigonal Te.", "The MnTe in the mixture lies 12 meV per atom below its usual form, which is in space group P6_3/mmc (COD 1537607).", "Another structure of this formula, one from Alexandria in space group Pmn2_1, lies 4 meV per atom above the crystal, which counts as a tie, and has nearly the same volume."], "on_the_method": {"known_error": "On compounds with a large volume per atom in our tests, it missed measured formation enthalpies by 0.06 eV per atom and volumes by 1.7% on average. Its competing phases and elements may have used any of our builds. Put on one zero, their energies agreed within 0.13 meV per atom in nine of ten, but about one magnetic run in fifty ended in another state."}}, "run_times": {"relaxation_and_ground_state": ["Our DFT code, r²SCAN+rVV10 single point, 3 runs (8 atoms, spin-polarised): from 7 s (32 k-points) to 25 s (432 k-points) on 4 vCPUs (AMD EPYC), summing to 42 s.", "Our DFT code, r²SCAN+rVV10 single point, 6 runs (spin-polarised): from 9 s (16 atoms, 128 k-points, light settings) to 29 s (16 atoms, 216 k-points) on 16 vCPUs, summing to 1.8 min.", "Our DFT code, r²SCAN+rVV10 relaxation (8 atoms, 128 k-points, spin-polarised, 5 steps): 14 s on 16 vCPUs (Intel Xeon).", "Our DFT code, r²SCAN+rVV10 single point with band energies, 4 runs (16 atoms, spin-polarised): from 9 s (32 k-points, bands at 8 k-points) to 60 s (216 k-points, bands at 45 k-points) on 16 vCPUs, summing to 2.6 min.", "Our DFT code, r²SCAN+rVV10+SOC single point with band energies (16 atoms, 32 k-points, bands at 8 k-points): 72 s on 16 vCPUs (Intel Xeon).", "Together these used 95 vCPU-minutes."]}}